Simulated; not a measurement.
{"material": "amorphous B₀.₅Ti₀.₅O₁.₀₇N₀.₄₆ on 4H-SiC", "family": "amorphous insulators on GaN and silicon carbide", "design": {"channel": "4H-SiC", "host": "B", "guest": "Ti", "share": 0.5, "nitrogen": 0.3}, "what": "one periodic stack of amorphous B₀.₅Ti₀.₅O₁.₀₇N₀.₄₆ and 4H-SiC(0001), with two interfaces", "formula": "Ti23B23C120H24N25O55Si120", "method": "Quenched from the melt with the learned potential PET-MAD, and partly relaxed in r²SCAN with the channel's inner planes held. The barriers use this stack's line-up, HSE06 edges for the channel, and dielectric-dependent PBE0 edges for the vibrating glass. The channel is two mirrored halves, whose backs are capped with hydrogen and face each other across a gap.", "check_against_measurements": {"summary": "Barriers for holes were compared with 18 photoemission values from three groups, mostly of simple oxides on GaN. A change of insulator within one group's values was 0.63 eV off, against 1.03 eV for predicting no change, but among the metal oxides alone it was hardly better than predicting no change. Barriers for electrons failed the same check (1.6 eV off, no better than no change), and oxynitrides, the interface's own dipole and the other properties are unchecked.", "properties": {"barrier for holes": {"bar": "missed, with an error in a change of 0.63 eV, where 0.5 was allowed and predicting no change gives 1.03", "least_change_taken_as_resolved": "0.65 eV"}}, "failed": {"barrier for electrons": "an error in a change of 1.63 eV, against a bar of 0.50 and 1.60 for predicting no change"}}, "known_limit": "Against 12 measured cases on GaN and SiC, ten of this method's conduction edges were within about 0.8 eV, as often high as low. MgO's was about 3 eV too low, and that of an oxide of Al and Ti 1.5 eV too high. So a change in the barrier for electrons between insulators was no better than predicting none.", "caveats": ["By our own rule, a cell is partly crystallised if its cations' strongest Bragg peak is over half a perfect crystal's. Glassy ones have 0.15 to 0.4 of it, and some lie between.", "The hybrid's gaps of these glasses can miss those of real films by about 2 eV either way. Silica's is 9.9 eV against a measured 8.9 (Afanas'ev and Stesmans, 2000), and MgO's barriers on GaN are 2.3 eV for holes and 0.1 for electrons, against a measured 1.2 and 2.8 (Supardan and colleagues, 2019)."], "quench_ps": 13.8, "partly_crystallised": false, "strongest_bragg_peak_of_the_cations": 0.198, "barriers_ev": {"electrons": -0.351, "holes": 1.285}, "r2scan_gap_at_one_k_point_ev": 1.307, "largest_force_left_ev_angstrom": 0.111, "structure_from_learned_potential": {"lattice_angstrom": [[9.228, 5.328, 0.0], [-9.228, 5.328, 0.0], [0.0, 0.0, 45.065]], "sites_fractional": [["Si", 0.0044, 0.508, 0.6082], ["Si", 0.1696, 0.8393, 0.6068], ["Si", 0.004, 0.0032, 0.6087], ["Si", 0.164, 0.3385, 0.6097], ["Si", 0.3344, 0.6702, 0.6075], ["Si", 0.3355, 0.1736, 0.6064], ["Si", 0.5061, 0.5121, 0.6074], ["Si", 0.6725, 0.8339, 0.6088], ["Si", 0.5041, 0.0038, 0.6093], ["Si", 0.6695, 0.3374, 0.6072], ["Si", 0.838, 0.672, 0.6091], ["Si", 0.8391, 0.1709, 0.6072], ["C", 0.1696, 0.6724, 0.5935], ["C", 0.3378, 0.0058, 0.5944], ["C", 0.1672, 0.1723, 0.5947], ["C", 0.3332, 0.502, 0.5947], ["C", 0.5036, 0.8365, 0.5953], ["C", 0.5027, 0.3403, 0.5939], ["C", 0.6723, 0.6707, 0.593], ["C", 0.8365, 0.0025, 0.5946], ["C", 0.6697, 0.1692, 0.5947], ["C", 0.8365, 0.5041, 0.5947], ["C", 0.0028, 0.8378, 0.5936], ["C", 0.0018, 0.3398, 0.5936], ["Si", 0.1668, 0.6674, 0.552], ["Si", 0.3342, 0.0008, 0.5523], ["Si", 0.1662, 0.1677, 0.5525], ["Si", 0.3329, 0.4998, 0.5525], ["Si", 0.5008, 0.8339, 0.5528], ["Si", 0.5005, 0.335, 0.5521], ["Si", 0.6679, 0.6673, 0.552], ["Si", 0.8338, 0.9999, 0.5526], ["Si", 0.6671, 0.1668, 0.5524], ["Si", 0.8339, 0.5008, 0.5525], ["Si", 0.9999, 0.8339, 0.5522], ["Si", 0.0005, 0.3347, 0.5521], ["C", 0.1667, 0.5, 0.5384], ["C", 0.3333, 0.8333, 0.5384], ["C", 0.1667, 1.0, 0.5384], ["C", 0.3333, 0.3333, 0.5384], ["C", 0.5, 0.6667, 0.5384], ["C", 0.5, 0.1667, 0.5384], ["C", 0.6667, 0.5, 0.5384], ["C", 0.8333, 0.8333, 0.5384], ["C", 0.6667, 1.0, 0.5384], ["C", 0.8333, 0.3333, 0.5384], ["C", 0.0, 0.6667, 0.5384], ["C", 0.0, 0.1667, 0.5384], ["Si", 0.1667, 0.5, 0.4964], ["Si", 0.3333, 0.8333, 0.4964], ["Si", 0.1667, 1.0, 0.4964], ["Si", 0.3333, 0.3333, 0.4964], ["Si", 0.5, 0.6667, 0.4964], ["Si", 0.5, 0.1667, 0.4964], ["Si", 0.6667, 0.5, 0.4964], ["Si", 0.8333, 0.8333, 0.4964], ["Si", 0.6667, 1.0, 0.4964], ["Si", 0.8333, 0.3333, 0.4964], ["Si", 0.0, 0.6667, 0.4964], ["Si", 0.0, 0.1667, 0.4964], ["C", 0.1667, 0.6667, 0.4824], ["C", 0.3333, 0.0, 0.4824], ["C", 0.1667, 0.1667, 0.4824], ["C", 0.3333, 0.5, 0.4824], ["C", 0.5, 0.8333, 0.4824], ["C", 0.5, 0.3333, 0.4824], ["C", 0.6667, 0.6667, 0.4824], ["C", 0.8333, 0.0, 0.4824], ["C", 0.6667, 0.1667, 0.4824], ["C", 0.8333, 0.5, 0.4824], ["C", 0.0, 0.8333, 0.4824], ["C", 0.0, 0.3333, 0.4824], ["Si", 0.1667, 0.6667, 0.4405], ["Si", 0.3333, 0.0, 0.4405], ["Si", 0.1667, 0.1667, 0.4405], ["Si", 0.3333, 0.5, 0.4405], ["Si", 0.5, 0.8333, 0.4405], ["Si", 0.5, 0.3333, 0.4405], ["Si", 0.6667, 0.6667, 0.4405], ["Si", 0.8333, 0.0, 0.4405], ["Si", 0.6667, 0.1667, 0.4405], ["Si", 0.8333, 0.5, 0.4405], ["Si", 0.0, 0.8333, 0.4405], ["Si", 0.0, 0.3333, 0.4405], ["C", 1.0, 0.5, 0.4266], ["C", 0.1667, 0.8333, 0.4266], ["C", 0.0, 0.0, 0.4266], ["C", 0.1667, 0.3333, 0.4266], ["C", 0.3333, 0.6667, 0.4266], ["C", 0.3333, 0.1667, 0.4266], ["C", 0.5, 0.5, 0.4266], ["C", 0.6667, 0.8333, 0.4266], ["C", 0.5, 1.0, 0.4266], ["C", 0.6667, 0.3333, 0.4266], ["C", 0.8333, 0.6667, 0.4266], ["C", 0.8333, 0.1667, 0.4266], ["Si", 1.0, 0.5, 0.3846], ["Si", 0.1667, 0.8333, 0.3846], ["Si", 0.0, 0.0, 0.3846], ["Si", 0.1667, 0.3333, 0.3846], ["Si", 0.3333, 0.6667, 0.3846], ["Si", 0.3333, 0.1667, 0.3846], ["Si", 0.5, 0.5, 0.3846], ["Si", 0.6667, 0.8333, 0.3846], ["Si", 0.5, 1.0, 0.3846], ["Si", 0.6667, 0.3333, 0.3846], ["Si", 0.8333, 0.6667, 0.3846], ["Si", 0.8333, 0.1667, 0.3846], ["C", 0.1667, 0.6667, 0.3706], ["C", 0.3333, 0.0, 0.3706], ["C", 0.1667, 0.1667, 0.3706], ["C", 0.3333, 0.5, 0.3706], ["C", 0.5, 0.8333, 0.3706], ["C", 0.5, 0.3333, 0.3706], ["C", 0.6667, 0.6667, 0.3706], ["C", 0.8333, 0.0, 0.3706], ["C", 0.6667, 0.1667, 0.3706], ["C", 0.8333, 0.5, 0.3706], ["C", 0.0, 0.8333, 0.3706], ["C", 0.0, 0.3333, 0.3706], ["H", 0.1667, 0.6667, 0.3469], ["H", 0.3333, 0.0, 0.3469], ["H", 0.1667, 0.1667, 0.3469], ["H", 0.3333, 0.5, 0.3469], ["H", 0.5, 0.8333, 0.3469], ["H", 0.5, 0.3333, 0.3469], ["H", 0.6667, 0.6667, 0.3469], ["H", 0.8333, 0.0, 0.3469], ["H", 0.6667, 0.1667, 0.3469], ["H", 0.8333, 0.5, 0.3469], ["H", 0.0, 0.8333, 0.3469], ["H", 0.0, 0.3333, 0.3469], ["Si", 0.9909, 0.4961, 0.0001], ["Si", 0.1617, 0.8296, 0.9993], ["Si", 0.0014, 0.0028, 0.0001], ["Si", 0.1686, 0.3339, 0.0009], ["Si", 0.3276, 0.6646, 0.9994], ["Si", 0.3351, 0.167, 0.9995], ["Si", 0.5037, 0.5032, 0.0005], ["Si", 0.665, 0.8334, 0.0002], ["Si", 0.4984, 0.9994, 0.0002], ["Si", 0.667, 0.3329, 0.9997], ["Si", 0.8306, 0.6687, 0.9993], ["Si", 0.8317, 0.1646, 0.0002], ["C", 0.1615, 0.6632, 0.0138], ["C", 0.3304, 0.9978, 0.0133], ["C", 0.169, 0.1675, 0.0141], ["C", 0.3347, 0.5013, 0.0139], ["C", 0.4964, 0.8315, 0.0135], ["C", 0.5005, 0.334, 0.0135], ["C", 0.6664, 0.6685, 0.0145], ["C", 0.8328, 1.0, 0.014], ["C", 0.6667, 0.166, 0.0142], ["C", 0.8293, 0.5009, 0.0142], ["C", 0.9986, 0.8343, 0.0138], ["C", 0.9983, 0.3318, 0.0135], ["Si", 0.1657, 0.6662, 0.0557], ["Si", 0.3325, 0.9994, 0.0555], ["Si", 0.1673, 0.1666, 0.0559], ["Si", 0.3338, 0.5005, 0.0559], ["Si", 0.4991, 0.8328, 0.0557], ["Si", 0.5002, 0.3335, 0.0557], ["Si", 0.6668, 0.667, 0.0561], ["Si", 0.8332, 0.9999, 0.0559], ["Si", 0.6669, 0.1666, 0.0559], ["Si", 0.8326, 0.5005, 0.0558], ["Si", 0.9998, 0.8334, 0.0557], ["Si", 0.9994, 0.333, 0.0558], ["C", 0.1667, 0.5, 0.0697], ["C", 0.3333, 0.8333, 0.0697], ["C", 0.1667, 1.0, 0.0697], ["C", 0.3333, 0.3333, 0.0697], ["C", 0.5, 0.6667, 0.0697], ["C", 0.5, 0.1667, 0.0697], ["C", 0.6667, 0.5, 0.0697], ["C", 0.8333, 0.8333, 0.0697], ["C", 0.6667, 1.0, 0.0697], ["C", 0.8333, 0.3333, 0.0697], ["C", 0.0, 0.6667, 0.0697], ["C", 0.0, 0.1667, 0.0697], ["Si", 0.1667, 0.5, 0.1117], ["Si", 0.3333, 0.8333, 0.1117], ["Si", 0.1667, 1.0, 0.1117], ["Si", 0.3333, 0.3333, 0.1117], ["Si", 0.5, 0.6667, 0.1117], ["Si", 0.5, 0.1667, 0.1117], ["Si", 0.6667, 0.5, 0.1117], ["Si", 0.8333, 0.8333, 0.1117], ["Si", 0.6667, 1.0, 0.1117], ["Si", 0.8333, 0.3333, 0.1117], ["Si", 0.0, 0.6667, 0.1117], ["Si", 0.0, 0.1667, 0.1117], ["C", 0.1667, 0.6667, 0.1257], ["C", 0.3333, 0.0, 0.1257], ["C", 0.1667, 0.1667, 0.1257], ["C", 0.3333, 0.5, 0.1257], ["C", 0.5, 0.8333, 0.1257], ["C", 0.5, 0.3333, 0.1257], ["C", 0.6667, 0.6667, 0.1257], ["C", 0.8333, 0.0, 0.1257], ["C", 0.6667, 0.1667, 0.1257], ["C", 0.8333, 0.5, 0.1257], ["C", 0.0, 0.8333, 0.1257], ["C", 0.0, 0.3333, 0.1257], ["Si", 0.1667, 0.6667, 0.1676], ["Si", 0.3333, 0.0, 0.1676], ["Si", 0.1667, 0.1667, 0.1676], ["Si", 0.3333, 0.5, 0.1676], ["Si", 0.5, 0.8333, 0.1676], ["Si", 0.5, 0.3333, 0.1676], ["Si", 0.6667, 0.6667, 0.1676], ["Si", 0.8333, 0.0, 0.1676], ["Si", 0.6667, 0.1667, 0.1676], ["Si", 0.8333, 0.5, 0.1676], ["Si", 0.0, 0.8333, 0.1676], ["Si", 0.0, 0.3333, 0.1676], ["C", 1.0, 0.5, 0.1815], ["C", 0.1667, 0.8333, 0.1815], ["C", 0.0, 0.0, 0.1815], ["C", 0.1667, 0.3333, 0.1815], ["C", 0.3333, 0.6667, 0.1815], ["C", 0.3333, 0.1667, 0.1815], ["C", 0.5, 0.5, 0.1815], ["C", 0.6667, 0.8333, 0.1815], ["C", 0.5, 1.0, 0.1815], ["C", 0.6667, 0.3333, 0.1815], ["C", 0.8333, 0.6667, 0.1815], ["C", 0.8333, 0.1667, 0.1815], ["Si", 1.0, 0.5, 0.2235], ["Si", 0.1667, 0.8333, 0.2235], ["Si", 0.0, 0.0, 0.2235], ["Si", 0.1667, 0.3333, 0.2235], ["Si", 0.3333, 0.6667, 0.2235], ["Si", 0.3333, 0.1667, 0.2235], ["Si", 0.5, 0.5, 0.2235], ["Si", 0.6667, 0.8333, 0.2235], ["Si", 0.5, 1.0, 0.2235], ["Si", 0.6667, 0.3333, 0.2235], ["Si", 0.8333, 0.6667, 0.2235], ["Si", 0.8333, 0.1667, 0.2235], ["C", 0.1667, 0.6667, 0.2375], ["C", 0.3333, 0.0, 0.2375], ["C", 0.1667, 0.1667, 0.2375], ["C", 0.3333, 0.5, 0.2375], ["C", 0.5, 0.8333, 0.2375], ["C", 0.5, 0.3333, 0.2375], ["C", 0.6667, 0.6667, 0.2375], ["C", 0.8333, 0.0, 0.2375], ["C", 0.6667, 0.1667, 0.2375], ["C", 0.8333, 0.5, 0.2375], ["C", 0.0, 0.8333, 0.2375], ["C", 0.0, 0.3333, 0.2375], ["H", 0.1667, 0.6667, 0.2612], ["H", 0.3333, 0.0, 0.2612], ["H", 0.1667, 0.1667, 0.2612], ["H", 0.3333, 0.5, 0.2612], ["H", 0.5, 0.8333, 0.2612], ["H", 0.5, 0.3333, 0.2612], ["H", 0.6667, 0.6667, 0.2612], ["H", 0.8333, 0.0, 0.2612], ["H", 0.6667, 0.1667, 0.2612], ["H", 0.8333, 0.5, 0.2612], ["H", 0.0, 0.8333, 0.2612], ["H", 0.0, 0.3333, 0.2612], ["Ti", 0.1966, 0.0115, 0.6739], ["N", 0.2119, 0.8715, 0.8611], ["Ti", 0.5264, 0.2933, 0.7794], ["N", 0.2879, 0.4732, 0.9042], ["O", 0.1324, 0.6489, 0.6965], ["O", 0.8674, 0.7552, 0.7631], ["Ti", 0.9251, 0.3141, 0.8443], ["Ti", 0.7142, 0.3518, 0.8848], ["N", 0.69, 0.76, 0.7982], ["O", 0.2175, 0.2903, 0.8654], ["O", 0.8342, 0.1536, 0.962], ["N", 0.6091, 0.7578, 0.7442], ["O", 0.6251, 0.0925, 0.6923], ["N", 0.0124, 0.0175, 0.9616], ["O", 0.0965, 0.4262, 0.8699], ["B", 0.5957, 0.778, 0.7739], ["O", 0.17, 0.0961, 0.8339], ["O", 0.4952, 0.8128, 0.7848], ["Ti", 0.5077, 0.3549, 0.6592], ["O", 0.3317, 0.7972, 0.7314], ["O", 0.5592, 0.5228, 0.8253], ["B", 0.5982, 0.3363, 0.7147], ["O", 0.0592, 0.5944, 0.7715], ["O", 0.3188, 0.656, 0.6438], ["O", 0.5435, 0.2507, 0.904], ["O", 0.2408, 0.8327, 0.786], ["O", 0.2266, 0.1696, 0.6963], ["B", 0.6102, 0.6728, 0.6608], ["Ti", 0.8244, 0.9412, 0.8325], ["Ti", 0.4981, 0.1673, 0.9406], ["O", 0.6577, 0.462, 0.8644], ["B", 0.1675, 0.3545, 0.8869], ["O", 0.9867, 0.1635, 0.841], ["O", 0.6538, 0.3333, 0.6434], ["Ti", 0.9982, 0.8495, 0.944], ["Ti", 0.7887, 0.2409, 0.7085], ["O", 0.8219, 0.426, 0.9176], ["N", 0.4839, 0.3474, 0.7005], ["Ti", 0.8573, 0.8557, 0.6725], ["O", 0.0523, 0.2391, 0.9059], ["N", 0.9143, 0.8626, 0.8572], ["O", 0.308, 0.5917, 0.7025], ["B", 0.1013, 0.7162, 0.7889], ["Ti", 0.6312, 0.1293, 0.8187], ["O", 0.0192, 0.7275, 0.8101], ["N", 0.6832, 0.8117, 0.6459], ["O", 0.3239, 0.958, 0.908], ["O", 0.9063, 0.3663, 0.7477], ["O", 0.5785, 0.2744, 0.7421], ["N", 0.8624, 0.6862, 0.6468], ["N", 0.1407, 0.8092, 0.961], ["B", 0.0448, 0.5173, 0.8805], ["O", 0.1012, 0.6102, 0.9031], ["O", 0.0226, 0.5316, 0.6448], ["N", 0.1315, 0.344, 0.6479], ["O", 0.8209, 0.8141, 0.9102], ["Ti", 0.6788, 0.7036, 0.939], ["N", 0.6626, 0.8396, 0.9618], ["B", 0.6286, 0.7213, 0.7179], ["O", 0.8535, 0.3257, 0.8074], ["Ti", 0.8928, 0.224, 0.7772], ["Ti", 0.4055, 0.8939, 0.7661], ["O", 0.3581, 0.1734, 0.963], ["O", 0.5161, 0.6605, 0.9143], ["Ti", 0.1853, 0.5281, 0.669], ["N", 0.8218, 0.6841, 0.9613], ["O", 0.756, 0.0649, 0.8027], ["B", 0.1279, 0.184, 0.8469], ["O", 0.9464, 0.9402, 0.7994], ["Ti", 0.1812, 0.2245, 0.7617], ["O", 0.8675, 0.9925, 0.7006], ["N", 0.3015, 0.6454, 0.961], ["N", 0.6522, 0.5182, 0.777], ["N", 0.9633, 0.4866, 0.962], ["O", 0.0153, 0.0036, 0.6451], ["N", 0.6763, 0.3275, 0.9614], ["N", 0.5119, 0.014, 0.9621], ["O", 0.0227, 0.0796, 0.7435], ["N", 0.6622, 0.6899, 0.6913], ["O", 0.8207, 0.1143, 0.7392], ["B", 0.8189, 0.4144, 0.948], ["O", 0.7197, 0.9602, 0.8618], ["B", 0.598, 0.4272, 0.8374], ["Ti", 0.017, 0.7034, 0.6682], ["O", 0.727, 0.3704, 0.7007], ["B", 0.3331, 0.2881, 0.7099], ["B", 0.6294, 0.5968, 0.8002], ["O", 0.3845, 0.7157, 0.8782], ["B", 0.9832, 0.2678, 0.6591], ["N", 0.1756, 0.3332, 0.9625], ["B", 0.2609, 0.684, 0.7118], ["B", 0.8404, 0.8216, 0.7856], ["B", 0.3982, 0.6187, 0.8959], ["B", 0.9401, 0.5061, 0.7548], ["O", 0.8471, 0.5467, 0.7441], ["O", 0.4956, 0.9944, 0.8412], ["N", 0.6048, 0.0118, 0.9029], ["N", 0.7472, 0.2002, 0.8629], ["Ti", 0.0823, 0.8942, 0.8345], ["O", 0.5122, 0.006, 0.6453], ["O", 0.0816, 0.2918, 0.7837], ["Ti", 0.6507, 0.9945, 0.9421], ["N", 0.0346, 0.8582, 0.6905], ["O", 0.3739, 0.0214, 0.6852], ["Ti", 0.135, 0.6429, 0.9437], ["Ti", 0.3383, 0.5018, 0.9444], ["B", 0.5011, 0.039, 0.6744], ["B", 0.904, 0.0562, 0.727], ["O", 0.3413, 0.1867, 0.6431], ["O", 0.9255, 0.4836, 0.8631], ["B", 0.784, 0.6067, 0.7608], ["O", 0.5253, 0.0981, 0.7832], ["N", 0.0654, 0.8931, 0.9033], ["Ti", 0.0187, 0.1845, 0.9436], ["N", 0.5217, 0.5298, 0.646], ["O", 0.5853, 0.3068, 0.8216], ["O", 0.2934, 0.3459, 0.733], ["O", 0.5113, 0.5213, 0.9635], ["O", 0.1713, 0.8468, 0.6434], ["B", 0.1978, 0.9127, 0.8912], ["Ti", 0.3958, 0.8931, 0.8756], ["B", 0.9303, 0.8547, 0.8889], ["O", 0.86, 0.1798, 0.6434], ["O", 0.9618, 0.3063, 0.6874], ["O", 0.3356, 0.2223, 0.78], ["B", 0.692, 0.0549, 0.877]]}, "structure_after_r2scan": {"lattice_angstrom": [[9.228, 5.328, 0.0], [-9.228, 5.328, 0.0], [0.0, 0.0, 45.065]], "sites_fractional": [["Si", 0.0029, 0.5036, 0.6078], ["Si", 0.1686, 0.8358, 0.6065], ["Si", 0.0022, 0.9992, 0.6083], ["Si", 0.162, 0.3337, 0.6093], ["Si", 0.3329, 0.6665, 0.6075], ["Si", 0.334, 0.1688, 0.6063], ["Si", 0.5039, 0.5074, 0.6075], ["Si", 0.6703, 0.8297, 0.6086], ["Si", 0.5024, 0.9996, 0.6089], ["Si", 0.6682, 0.3341, 0.6073], ["Si", 0.8368, 0.6676, 0.6089], ["Si", 0.837, 0.1671, 0.607], ["C", 0.1686, 0.6692, 0.5935], ["C", 0.3367, 0.0023, 0.5942], ["C", 0.1662, 0.1684, 0.5947], ["C", 0.3319, 0.4989, 0.5946], ["C", 0.502, 0.833, 0.5952], ["C", 0.5012, 0.3364, 0.5939], ["C", 0.6708, 0.6668, 0.5931], ["C", 0.8349, 0.9992, 0.5945], ["C", 0.6682, 0.1663, 0.5948], ["C", 0.8351, 0.5004, 0.5946], ["C", 0.0017, 0.8343, 0.5935], ["C", 0.0001, 0.336, 0.5935], ["Si", 0.1668, 0.6669, 0.552], ["Si", 0.3339, 0.0001, 0.5522], ["Si", 0.166, 0.1671, 0.5524], ["Si", 0.3327, 0.4992, 0.5525], ["Si", 0.5005, 0.8331, 0.5527], ["Si", 0.5003, 0.3344, 0.5521], ["Si", 0.6677, 0.6666, 0.552], ["Si", 0.8334, 0.9992, 0.5525], ["Si", 0.6669, 0.1664, 0.5525], ["Si", 0.8337, 0.5002, 0.5524], ["Si", 0.9997, 0.8333, 0.5521], ["Si", 0.0001, 0.3341, 0.5521], ["C", 0.1667, 0.5, 0.5384], ["C", 0.3333, 0.8333, 0.5384], ["C", 0.1667, 1.0, 0.5384], ["C", 0.3333, 0.3333, 0.5384], ["C", 0.5, 0.6667, 0.5384], ["C", 0.5, 0.1667, 0.5384], ["C", 0.6667, 0.5, 0.5384], ["C", 0.8333, 0.8333, 0.5384], ["C", 0.6667, 1.0, 0.5384], ["C", 0.8333, 0.3333, 0.5384], ["C", 0.0, 0.6667, 0.5384], ["C", 0.0, 0.1667, 0.5384], ["Si", 0.1667, 0.5, 0.4964], ["Si", 0.3333, 0.8333, 0.4964], ["Si", 0.1667, 1.0, 0.4964], ["Si", 0.3333, 0.3333, 0.4964], ["Si", 0.5, 0.6667, 0.4964], ["Si", 0.5, 0.1667, 0.4964], ["Si", 0.6667, 0.5, 0.4964], ["Si", 0.8333, 0.8333, 0.4964], ["Si", 0.6667, 1.0, 0.4964], ["Si", 0.8333, 0.3333, 0.4964], ["Si", 0.0, 0.6667, 0.4964], ["Si", 0.0, 0.1667, 0.4964], ["C", 0.1667, 0.6667, 0.4824], ["C", 0.3333, 0.0, 0.4824], ["C", 0.1667, 0.1667, 0.4824], ["C", 0.3333, 0.5, 0.4824], ["C", 0.5, 0.8333, 0.4824], ["C", 0.5, 0.3333, 0.4824], ["C", 0.6667, 0.6667, 0.4824], ["C", 0.8333, 0.0, 0.4824], ["C", 0.6667, 0.1667, 0.4824], ["C", 0.8333, 0.5, 0.4824], ["C", 0.0, 0.8333, 0.4824], ["C", 0.0, 0.3333, 0.4824], ["Si", 0.1667, 0.6667, 0.4405], ["Si", 0.3333, 0.0, 0.4405], ["Si", 0.1667, 0.1667, 0.4405], ["Si", 0.3333, 0.5, 0.4405], ["Si", 0.5, 0.8333, 0.4405], ["Si", 0.5, 0.3333, 0.4405], ["Si", 0.6667, 0.6667, 0.4405], ["Si", 0.8333, 0.0, 0.4405], ["Si", 0.6667, 0.1667, 0.4405], ["Si", 0.8333, 0.5, 0.4405], ["Si", 0.0, 0.8333, 0.4405], ["Si", 0.0, 0.3333, 0.4405], ["C", 1.0, 0.5, 0.4266], ["C", 0.1667, 0.8333, 0.4266], ["C", 0.0, 0.0, 0.4266], ["C", 0.1667, 0.3333, 0.4266], ["C", 0.3333, 0.6667, 0.4266], ["C", 0.3333, 0.1667, 0.4266], ["C", 0.5, 0.5, 0.4266], ["C", 0.6667, 0.8333, 0.4266], ["C", 0.5, 1.0, 0.4266], ["C", 0.6667, 0.3333, 0.4266], ["C", 0.8333, 0.6667, 0.4266], ["C", 0.8333, 0.1667, 0.4266], ["Si", 1.0, 0.5, 0.3846], ["Si", 0.1667, 0.8333, 0.3846], ["Si", 0.0, 0.0, 0.3846], ["Si", 0.1667, 0.3333, 0.3846], ["Si", 0.3333, 0.6667, 0.3846], ["Si", 0.3333, 0.1667, 0.3846], ["Si", 0.5, 0.5, 0.3846], ["Si", 0.6667, 0.8333, 0.3846], ["Si", 0.5, 1.0, 0.3846], ["Si", 0.6667, 0.3333, 0.3846], ["Si", 0.8333, 0.6667, 0.3846], ["Si", 0.8333, 0.1667, 0.3846], ["C", 0.1667, 0.6667, 0.3706], ["C", 0.3333, 0.0, 0.3706], ["C", 0.1667, 0.1667, 0.3706], ["C", 0.3333, 0.5, 0.3706], ["C", 0.5, 0.8333, 0.3706], ["C", 0.5, 0.3333, 0.3706], ["C", 0.6667, 0.6667, 0.3706], ["C", 0.8333, 0.0, 0.3706], ["C", 0.6667, 0.1667, 0.3706], ["C", 0.8333, 0.5, 0.3706], ["C", 0.0, 0.8333, 0.3706], ["C", 0.0, 0.3333, 0.3706], ["H", 0.1667, 0.6667, 0.3469], ["H", 0.3333, 0.0, 0.3469], ["H", 0.1667, 0.1667, 0.3469], ["H", 0.3333, 0.5, 0.3469], ["H", 0.5, 0.8333, 0.3469], ["H", 0.5, 0.3333, 0.3469], ["H", 0.6667, 0.6667, 0.3469], ["H", 0.8333, 0.0, 0.3469], ["H", 0.6667, 0.1667, 0.3469], ["H", 0.8333, 0.5, 0.3469], ["H", 0.0, 0.8333, 0.3469], ["H", 0.0, 0.3333, 0.3469], ["Si", 0.9924, 0.497, 0.9998], ["Si", 0.1611, 0.8285, 0.9988], ["Si", 0.0004, 0.9998, 0.9999], ["Si", 0.1664, 0.3313, 0.0007], ["Si", 0.3261, 0.6619, 0.9985], ["Si", 0.3335, 0.1667, 0.0], ["Si", 0.5013, 0.5006, 0.0008], ["Si", 0.6637, 0.8307, 0.0008], ["Si", 0.4972, 0.0002, 0.0001], ["Si", 0.6694, 0.3349, 0.0011], ["Si", 0.8294, 0.6667, 0.9994], ["Si", 0.8328, 0.1645, 0.0016], ["C", 0.1624, 0.6633, 0.0135], ["C", 0.3291, 0.9973, 0.0133], ["C", 0.1669, 0.1657, 0.0142], ["C", 0.3331, 0.4995, 0.0137], ["C", 0.4949, 0.8306, 0.0131], ["C", 0.5003, 0.3334, 0.0139], ["C", 0.6646, 0.6658, 0.0147], ["C", 0.8324, 0.9981, 0.0143], ["C", 0.6663, 0.1654, 0.0146], ["C", 0.8316, 0.502, 0.0147], ["C", 0.9979, 0.8324, 0.0138], ["C", 0.9989, 0.3327, 0.0138], ["Si", 0.1659, 0.6661, 0.0555], ["Si", 0.3321, 0.999, 0.0555], ["Si", 0.1668, 0.1662, 0.0559], ["Si", 0.3334, 0.5002, 0.0558], ["Si", 0.4984, 0.8325, 0.0555], ["Si", 0.5001, 0.3336, 0.0559], ["Si", 0.6665, 0.6664, 0.0562], ["Si", 0.8332, 0.9993, 0.0561], ["Si", 0.6667, 0.1663, 0.0561], ["Si", 0.8332, 0.5008, 0.0561], ["Si", 0.9996, 0.8331, 0.0556], ["Si", 0.9998, 0.3334, 0.0559], ["C", 0.1667, 0.5, 0.0697], ["C", 0.3333, 0.8333, 0.0697], ["C", 0.1667, 1.0, 0.0697], ["C", 0.3333, 0.3333, 0.0697], ["C", 0.5, 0.6667, 0.0697], ["C", 0.5, 0.1667, 0.0697], ["C", 0.6667, 0.5, 0.0697], ["C", 0.8333, 0.8333, 0.0697], ["C", 0.6667, 1.0, 0.0697], ["C", 0.8333, 0.3333, 0.0697], ["C", 0.0, 0.6667, 0.0697], ["C", 0.0, 0.1667, 0.0697], ["Si", 0.1667, 0.5, 0.1117], ["Si", 0.3333, 0.8333, 0.1117], ["Si", 0.1667, 1.0, 0.1117], ["Si", 0.3333, 0.3333, 0.1117], ["Si", 0.5, 0.6667, 0.1117], ["Si", 0.5, 0.1667, 0.1117], ["Si", 0.6667, 0.5, 0.1117], ["Si", 0.8333, 0.8333, 0.1117], ["Si", 0.6667, 1.0, 0.1117], ["Si", 0.8333, 0.3333, 0.1117], ["Si", 0.0, 0.6667, 0.1117], ["Si", 0.0, 0.1667, 0.1117], ["C", 0.1667, 0.6667, 0.1257], ["C", 0.3333, 0.0, 0.1257], ["C", 0.1667, 0.1667, 0.1257], ["C", 0.3333, 0.5, 0.1257], ["C", 0.5, 0.8333, 0.1257], ["C", 0.5, 0.3333, 0.1257], ["C", 0.6667, 0.6667, 0.1257], ["C", 0.8333, 0.0, 0.1257], ["C", 0.6667, 0.1667, 0.1257], ["C", 0.8333, 0.5, 0.1257], ["C", 0.0, 0.8333, 0.1257], ["C", 0.0, 0.3333, 0.1257], ["Si", 0.1667, 0.6667, 0.1676], ["Si", 0.3333, 0.0, 0.1676], ["Si", 0.1667, 0.1667, 0.1676], ["Si", 0.3333, 0.5, 0.1676], ["Si", 0.5, 0.8333, 0.1676], ["Si", 0.5, 0.3333, 0.1676], ["Si", 0.6667, 0.6667, 0.1676], ["Si", 0.8333, 0.0, 0.1676], ["Si", 0.6667, 0.1667, 0.1676], ["Si", 0.8333, 0.5, 0.1676], ["Si", 0.0, 0.8333, 0.1676], ["Si", 0.0, 0.3333, 0.1676], ["C", 1.0, 0.5, 0.1815], ["C", 0.1667, 0.8333, 0.1815], ["C", 0.0, 0.0, 0.1815], ["C", 0.1667, 0.3333, 0.1815], ["C", 0.3333, 0.6667, 0.1815], ["C", 0.3333, 0.1667, 0.1815], ["C", 0.5, 0.5, 0.1815], ["C", 0.6667, 0.8333, 0.1815], ["C", 0.5, 1.0, 0.1815], ["C", 0.6667, 0.3333, 0.1815], ["C", 0.8333, 0.6667, 0.1815], ["C", 0.8333, 0.1667, 0.1815], ["Si", 1.0, 0.5, 0.2235], ["Si", 0.1667, 0.8333, 0.2235], ["Si", 0.0, 0.0, 0.2235], ["Si", 0.1667, 0.3333, 0.2235], ["Si", 0.3333, 0.6667, 0.2235], ["Si", 0.3333, 0.1667, 0.2235], ["Si", 0.5, 0.5, 0.2235], ["Si", 0.6667, 0.8333, 0.2235], ["Si", 0.5, 1.0, 0.2235], ["Si", 0.6667, 0.3333, 0.2235], ["Si", 0.8333, 0.6667, 0.2235], ["Si", 0.8333, 0.1667, 0.2235], ["C", 0.1667, 0.6667, 0.2375], ["C", 0.3333, 0.0, 0.2375], ["C", 0.1667, 0.1667, 0.2375], ["C", 0.3333, 0.5, 0.2375], ["C", 0.5, 0.8333, 0.2375], ["C", 0.5, 0.3333, 0.2375], ["C", 0.6667, 0.6667, 0.2375], ["C", 0.8333, 0.0, 0.2375], ["C", 0.6667, 0.1667, 0.2375], ["C", 0.8333, 0.5, 0.2375], ["C", 0.0, 0.8333, 0.2375], ["C", 0.0, 0.3333, 0.2375], ["H", 0.1667, 0.6667, 0.2612], ["H", 0.3333, 0.0, 0.2612], ["H", 0.1667, 0.1667, 0.2612], ["H", 0.3333, 0.5, 0.2612], ["H", 0.5, 0.8333, 0.2612], ["H", 0.5, 0.3333, 0.2612], ["H", 0.6667, 0.6667, 0.2612], ["H", 0.8333, 0.0, 0.2612], ["H", 0.6667, 0.1667, 0.2612], ["H", 0.8333, 0.5, 0.2612], ["H", 0.0, 0.8333, 0.2612], ["H", 0.0, 0.3333, 0.2612], ["Ti", 0.1983, 0.0041, 0.6736], ["N", 0.1578, 0.7867, 0.8559], ["Ti", 0.5043, 0.2467, 0.7786], ["N", 0.2914, 0.4309, 0.9024], ["O", 0.1206, 0.6291, 0.6966], ["O", 0.8319, 0.7079, 0.7607], ["Ti", 0.914, 0.2686, 0.8437], ["Ti", 0.7036, 0.2945, 0.8865], ["N", 0.6609, 0.7089, 0.7983], ["O", 0.2049, 0.2388, 0.864], ["O", 0.8384, 0.1538, 0.964], ["N", 0.5884, 0.7295, 0.7447], ["O", 0.614, 0.0478, 0.6926], ["N", 0.009, 0.0078, 0.9612], ["O", 0.0936, 0.3831, 0.8686], ["B", 0.5664, 0.732, 0.7745], ["O", 0.1404, 0.0363, 0.8335], ["O", 0.4608, 0.7571, 0.7866], ["Ti", 0.5039, 0.346, 0.6597], ["O", 0.3127, 0.769, 0.733], ["O", 0.5508, 0.4759, 0.8272], ["B", 0.5885, 0.3, 0.7149], ["O", 0.0398, 0.5495, 0.7692], ["O", 0.3186, 0.6506, 0.6439], ["O", 0.5292, 0.1906, 0.905], ["O", 0.21, 0.7837, 0.7882], ["O", 0.2294, 0.1647, 0.696], ["B", 0.6036, 0.6646, 0.6609], ["Ti", 0.7883, 0.8846, 0.8319], ["Ti", 0.5076, 0.18, 0.9447], ["O", 0.6442, 0.3996, 0.865], ["B", 0.1663, 0.3123, 0.8856], ["O", 0.966, 0.1138, 0.842], ["O", 0.6525, 0.3324, 0.6436], ["Ti", 0.9918, 0.8363, 0.9432], ["Ti", 0.7795, 0.1963, 0.7081], ["O", 0.8177, 0.3803, 0.9182], ["N", 0.4886, 0.3352, 0.7015], ["Ti", 0.8544, 0.8431, 0.6709], ["O", 0.0527, 0.2039, 0.9055], ["N", 0.8838, 0.8082, 0.8559], ["O", 0.294, 0.5695, 0.7031], ["B", 0.0702, 0.6653, 0.7874], ["Ti", 0.6092, 0.0817, 0.8192], ["O", 0.974, 0.6695, 0.806], ["N", 0.6795, 0.8033, 0.6458], ["O", 0.2835, 0.848, 0.902], ["O", 0.8811, 0.3178, 0.7482], ["O", 0.5552, 0.2284, 0.7416], ["N", 0.8608, 0.6789, 0.6468], ["N", 0.1378, 0.8056, 0.9606], ["B", 0.0382, 0.4677, 0.8807], ["O", 0.0963, 0.56, 0.9032], ["O", 0.0215, 0.5242, 0.6445], ["N", 0.1288, 0.335, 0.6477], ["O", 0.8097, 0.7938, 0.9096], ["Ti", 0.6699, 0.6941, 0.9389], ["N", 0.6591, 0.8298, 0.9625], ["B", 0.6155, 0.7026, 0.718], ["O", 0.8479, 0.287, 0.8074], ["Ti", 0.8797, 0.1811, 0.7775], ["Ti", 0.3788, 0.8493, 0.7689], ["O", 0.3543, 0.1775, 0.9637], ["O", 0.5047, 0.6393, 0.9133], ["Ti", 0.1827, 0.5179, 0.6679], ["N", 0.8194, 0.6796, 0.9613], ["O", 0.7353, 0.0199, 0.803], ["B", 0.1067, 0.1308, 0.8467], ["O", 0.9143, 0.889, 0.7985], ["Ti", 0.1755, 0.193, 0.7613], ["O", 0.8724, 0.9792, 0.6995], ["N", 0.2959, 0.6343, 0.9599], ["N", 0.6231, 0.4695, 0.7769], ["N", 0.969, 0.4891, 0.9615], ["O", 0.0097, 0.9945, 0.6449], ["N", 0.6832, 0.3351, 0.963], ["N", 0.5088, 0.0187, 0.9618], ["O", 0.0227, 0.0434, 0.7432], ["N", 0.655, 0.6806, 0.6912], ["O", 0.8154, 0.0735, 0.7403], ["B", 0.8245, 0.4047, 0.9483], ["O", 0.6848, 0.9067, 0.8605], ["B", 0.588, 0.3761, 0.8376], ["Ti", 0.0177, 0.6959, 0.6678], ["O", 0.7138, 0.3218, 0.7014], ["B", 0.3374, 0.2765, 0.7108], ["B", 0.6051, 0.5465, 0.8009], ["O", 0.3742, 0.6541, 0.8709], ["B", 0.9812, 0.2554, 0.6591], ["N", 0.1701, 0.3252, 0.9623], ["B", 0.2447, 0.659, 0.7126], ["B", 0.8081, 0.7721, 0.7841], ["B", 0.393, 0.5749, 0.8927], ["B", 0.9147, 0.4578, 0.7545], ["O", 0.8196, 0.4975, 0.7449], ["O", 0.4658, 0.9471, 0.8407], ["N", 0.6858, 0.0212, 0.9075], ["N", 0.7278, 0.1533, 0.8602], ["Ti", 0.0414, 0.8362, 0.8308], ["O", 0.5078, 0.9975, 0.6448], ["O", 0.0678, 0.2492, 0.784], ["Ti", 0.6613, 0.9958, 0.9457], ["N", 0.0375, 0.8496, 0.6905], ["O", 0.3715, 0.0078, 0.6856], ["Ti", 0.141, 0.6437, 0.9415], ["Ti", 0.3318, 0.4844, 0.9431], ["B", 0.495, 0.0165, 0.6746], ["B", 0.905, 0.0263, 0.7271], ["O", 0.3399, 0.1786, 0.643], ["O", 0.9143, 0.4305, 0.8643], ["B", 0.7537, 0.5582, 0.7602], ["O", 0.5029, 0.05, 0.7832], ["N", 0.0402, 0.8296, 0.9012], ["Ti", 0.014, 0.172, 0.9435], ["N", 0.5173, 0.521, 0.6462], ["O", 0.574, 0.2603, 0.8202], ["O", 0.2984, 0.3269, 0.7355], ["O", 0.5057, 0.515, 0.9635], ["O", 0.1698, 0.841, 0.6433], ["B", 0.157, 0.8258, 0.887], ["Ti", 0.3375, 0.8036, 0.8661], ["B", 0.9082, 0.8078, 0.8877], ["O", 0.8568, 0.1728, 0.6433], ["O", 0.9579, 0.2822, 0.6883], ["O", 0.3126, 0.1712, 0.7814], ["B", 0.6986, 0.0217, 0.877]]}, "definitions": "The barrier for holes is the channel's valence edge less the insulator's, and that for electrons is the insulator's conduction edge less the channel's. By our own rule, the glass's valence edge passes over one filled level for every 20 anions, which in oxides usually puts it 0.2 to 0.7 eV under the highest, and with nitrogen can put it further. Its conduction edge passes over up to as many empty levels that are spread over fewer than ten atoms.", "run_times": ["r²SCAN and HSE06 on the channel's crystal (8 atoms): 8 s on 16 vCPUs (Intel Xeon).", "melt, quench and vibrations of the glass with PET-MAD, 6 runs (121 atoms): 1,497 to 3,290 s each on 4 vCPUs (AMD EPYC, Intel Xeon).", "r²SCAN relaxation of the glass in the DFT code, 6 runs (121 atoms): 333 to 640 s each on 16 vCPUs (AMD EPYC, Intel Xeon).", "levels of the glass in the DFT code, once with HSE06 and twice with dielectric-dependent PBE0, 6 runs (121 atoms): 340 to 1,457 s each on 16 vCPUs (AMD EPYC, Intel Xeon).", "melt and quench of the insulator on the channel with PET-MAD, 10 runs (294 atoms): 616 to 1,744 s each on 16 vCPUs (AMD EPYC, Intel Xeon).", "r²SCAN relaxation of the stack in the DFT code, 10 runs (390 atoms): 265 to 1,107 s each on 16 vCPUs (Intel Xeon)."]}